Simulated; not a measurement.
{"formula": "Zr3MnNi8", "space_group": "R3m", "property": "Bader charges", "method": {"name": "r²SCAN, with Bader's analysis of the density", "program": "our DFT code", "known_error": "In our tests on over 100 crystals, our DFT code's and VASP's mean charges of an element differed by 0.01 e in the median, and by about 0.3 e at most, in perchlorates, where our DFT code's match a calculation with all the electrons."}, "notes": ["Sites are numbered by element in the order of the structure's list, and are given only where an element's atoms differ by 0.05 e or more.", "A Bader charge is not an oxidation state: in a salt it's usually smaller, and in an alloy it also counts how the atoms share the space.", "Our own script averages the atoms' charges, and gives any maximum of the density on a bond between two like atoms of a non-metal or metalloid to those atoms.", "Electrons between the atoms, as in an electride, count as an atom's unless the density has a maximum there.", "The remaining notes are on the crystal's structure and ground state.", "r²SCAN can give a metal moments that are too large, or that the real one lacks, and can choose the wrong order."], "values": {"mean_charges_e": {"Zr": 1.51, "Mn": 0.46, "Ni": -0.62}, "charges_of_unlike_sites_e": {"Zr1": 1.54, "Zr2": 1.47, "Zr3": 1.51, "Ni1": -0.56, "Ni2": -0.68, "Ni3": -0.63, "Ni4": -0.62}, "mean_basin_volumes_Å3": {"Zr": 13.5, "Mn": 12.9, "Ni": 13.3}}, "structure": {"cell": {"a": 4.822, "c": 23.778}, "sites": [["Zr", "3a", 0, 0, 0], ["Zr", "3a", 0, 0, 0.1278], ["Zr", "3a", 0, 0, 0.516], ["Mn", "3a", 0, 0, 0.6373], ["Ni", "3a", 0, 0, 0.3188], ["Ni", "3a", 0, 0, 0.8188], ["Ni", "9b", 0.1663, 0.8337, 0.4024], ["Ni", "9b", 0.1685, 0.8315, 0.9026]], "relaxed_in": "r²SCAN", "starting_structure": "a calculated one from the Alexandria database"}, "ground_state": {"method": "r²SCAN", "program": "our DFT code", "energy_above_hull_meV_per_atom": 12, "magnetic_order": "ferromagnetic"}, "run_times": {"this_property": ["Our DFT code, r²SCAN single point with Bader charges (12 atoms, 784 k-points, spin-polarised): 1.9 min on 16 vCPUs (Intel Xeon)."]}}